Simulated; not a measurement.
{"formula": "SrFeSn(PO4)3", "space_group": "R-3", "property": "band gap and magnetic moments under pressure", "method": {"name": "r²SCAN+U (U = 2.5 eV on Fe), from cells of slightly less and more volume with the shape and atoms relaxed, at 0 K", "program": "dft", "known_error": "In our tests of r²SCAN on nine mostly stiff crystals without moments, the gap's dE/d ln V was on average 1.0 eV from the measured one and its dE/dP 7 meV per GPa, though a soft crystal's error per GPa can be many times that, and those tests say nothing of a magnet's slopes."}, "notes": ["The slopes leave out spin–orbit coupling, which can change them.", "The remaining notes are on the crystal's structure and ground state.", "In our tests on oxides, the gap in r²SCAN with a U missed measured ones by 0.5 eV on average, and was about as often too wide as too narrow.", "r²SCAN+U can choose the wrong magnetic order, or give one to a crystal that really has none."], "caution": "Some of these results are doubtful; see the notes after them.", "values": {"gap_slope_with_pressure_meV_per_GPa": null, "gap_slope_with_log_volume_eV": null, "least_direct_gap_slope_with_log_volume_eV": null, "log_moment_slope_with_log_volume": -0.02, "hydrostatic_bulk_modulus_GPa": 43.1}, "structure": {"cell": {"a": 8.45, "c": 22.947}, "sites": [["Sr", "3a", 0, 0, 0], ["Sr", "3b", 0, 0, 0.5], ["Fe", "6c", 0, 0, 0.1513], ["Sn", "6c", 0, 0, 0.3516], ["P", "18f", 0.0024, 0.292, 0.7513], ["O", "18f", 0.0134, 0.2108, 0.6924], ["O", "18f", 0.0203, 0.829, 0.5885], ["O", "18f", 0.062, 0.8417, 0.1981], ["O", "18f", 0.0618, 0.8566, 0.9071]], "relaxed_in": "r²SCAN+U (U = 2.5 eV on Fe)", "starting_structure": "a calculated one from the Open Quantum Materials Database"}, "ground_state": {"method": "r²SCAN+U", "program": "dft", "energy_above_hull_meV_per_atom": 6, "band_gap_eV": 3.14, "band_gap_with_spin_orbit_eV": 3.12, "magnetic_order": "antiferromagnetic"}, "notes_on_the_results": {"notes": ["With 2% less and more volume (steps of 0.02 in ln V), and the shape and atoms relaxed, in the same magnetic order, the pressure changes by +0.92 and −0.81 GPa, which is a bulk modulus of 43.1 GPa. Each 1% of volume changes a by 0.52% and c by −0.04%.", "The r²SCAN+U gap changes by +26 meV when squeezed and by −35 meV when stretched. Those make no single slope. The squeezed side alone gives a dE/d ln V of −1.29 eV and the stretched side −1.75, and neither counts as a result.", "The least direct gap changes by +21 meV when squeezed and by −35 meV when stretched. Those make no single slope. The squeezed side alone gives a dE/d ln V of −1.07 eV and the stretched side −1.73, and neither counts as a result.", "The integral of the spin density's size, which is 0.28 μB per atom, changes by +0.02% when squeezed and by −0.04% when stretched, so d ln m/d ln V is −0.02.", "The remaining notes are on the crystal's structure and ground state.", "Started from a learned potential's guess instead, DFT relaxes the crystal into another form, with space group R-3 and 13.02 Å³ per atom, which is 3 meV per atom lower."]}, "run_times": {"this_property": ["r²SCAN+U relaxation in a fixed cell, 5 runs (36 atoms, 98 k-points, spin-polarised): from 59 s (2 steps) to 3.5 min (6 steps) on 16 vCPUs, summing to 9.6 min.", "r²SCAN+U single point with band energies, 3 runs (36 atoms, 98 k-points, bands at 32 k-points, spin-polarised): 73 s to 2.0 min each on 16 vCPUs (Intel Xeon), summing to 4.8 min.", "Together these used 3.8 vCPU-hours."]}}